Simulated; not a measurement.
{"formula": "Bi2OS2", "space_group": "P4/nmm", "property": "point defect", "of": {"defect": "Pb on Bi's site", "site": ["Bi", "2c", 0.25, 0.25, 0.6331]}, "method": {"name": "r²SCAN+rVV10 supercell at one k-point, searched from several starting structures in PBEsol, relaxed in VASP, given its energies by single points in our DFT code, corrected for its size, and set against HSE06's band edges", "program": "VASP 6.6.1 for the supercells' structures, with our DFT code for their energies, our DFT code for the band edges and the permittivity, and pydefect 0.10.1 for the correction", "known_error": "Twenty-four acceptors' levels were 0.26 eV from measured ones on average, and mostly too deep, and localised holes were up to 0.8 eV too deep; formation energies were 0.5 eV off for Schottky and Frenkel pairs, nearly all in halides, and a like calculation of neutral oxygen vacancies was 0.8 eV off. All those tests but the oxygen vacancies' had VASP's energies for the supercells, and not our DFT code's. The cells weren't relaxed again in our DFT code, which would usually change the energies only slightly."}, "notes": ["Spin–orbit coupling is left out, and could move a level in the 6p shell of Pb by half an eV or more, though hardly one in its 6s shell.", "The remaining notes are on the crystal's structure and ground state.", "The ground state's two gaps alone don't show whether spin–orbit coupling has inverted the bands.", "Without spin–orbit coupling, the gap in r²SCAN+rVV10 of a compound of Pb, Bi or Po can be far wider than the real one, as it is in PbTe and Bi₂Te₃.", "With spin–orbit coupling a gap in r²SCAN+rVV10 is usually too narrow, unless the bands are inverted, so it needn't be nearer the real one than the gap without."], "caution": "Some of these results are doubtful; see the notes after them.", "values": {"host_band_gap_eV": 1.28, "stable_charges": [0, -1], "further_charges_may_be_stable": true, "transition_levels": [{"charges": "0/-1", "above_valence_band_eV": 0.03, "below_conduction_band_eV": 1.26}], "formation_energy_with_fermi_level_at_valence_band_top_eV": {"+1": 1.28, "0": 1.06, "-1": 1.08}, "formation_energy_with_fermi_level_in_mid_gap_eV": 0.44, "growth_for_these_energies": {"favours_the_defect": "most", "chemical_potentials_from_elements_at_0_K_eV": {"Pb": -0.89, "Bi": -0.45}, "in_equilibrium_with": ["solid PbS from the Materials Project", "solid PbSO₄"]}, "unpaired_electrons": {"0": 1, "-1": 0}}, "structure": {"origin_choice": 2, "cell": {"a": 3.948, "c": 13.913}, "sites": [["Bi", "2c", 0.25, 0.25, 0.0898], ["Bi", "2c", 0.25, 0.25, 0.6331], ["O", "2a", 0.75, 0.25, 0], ["S", "2c", 0.25, 0.25, 0.3924], ["S", "2c", 0.25, 0.25, 0.8129]], "relaxed_in": "r²SCAN+rVV10", "starting_structure": "a calculated one from the Materials Project"}, "ground_state": {"method": "r²SCAN+rVV10", "program": "our DFT code", "energy_above_hull_meV_per_atom": 0, "magnetic_order": "none"}, "notes_on_the_results": {"notes": ["Charges from +1 to −1 were calculated, in a supercell of 80 atoms whose images lie 11.2 Å apart. There, at one mean-value k-point, away from Γ, VASP relaxed seven defect structures with PBEsol, and then, with r²SCAN+rVV10, the best at each charge that the defect held. A relaxation stops, often at its first step in the second functional, once it is predicted to gain under 4 meV more in the first or 8 meV in the second, and that gain is counted. One that runs out of steps may have up to 50 meV left. The size correction (after Kumagai and Oba) uses a static permittivity of 27 to over 200 by axis. Of two sites it is on the one that is lowest at a charge of −1, by 0.42 eV in PBEsol. Its other charges were started only there, and on another site its levels may differ.", "Aligned by the mean electrostatic potential, HSE06's valence-band top lies 0.19 eV below r²SCAN+rVV10's, and its conduction-band bottom 0.02 eV above r²SCAN+rVV10's, whose gap is 1.08 eV with the supercell's settings. These values leave out spin–orbit coupling, which narrows the ground state's gap by 0.59 eV. Unless it is said below, a deep level stays put while those edges move, so its depth changes by that edge's shift.", "The formation energies and levels are from single points in our DFT code with r²SCAN+rVV10, at the same k-point, on the structures that VASP relaxed: the perfect cell's and the defect's at charges of +1, 0 and −1, and also as the trapped hole distorts it. The elements' energies are our DFT code's too, as the chemical potentials are. The structures, the spins and the orbitals that decide which states count are VASP's. So are r²SCAN's own gap and band edges above.", "At the level (0/−1) the hole is localised on and around one Pb (one with 5 S neighbours), though it is at the point of spreading. Its energy is taken from the orbital that it empties, in the distorted cell with that orbital filled, since r²SCAN would spread it out, and moves with the valence-band top from r²SCAN to HSE06. In our tests holes that spread this far over their neighbours came out 0.2 to 0.3 eV too deep in a cell of the usual size. It isn't known whether the defect can turn positive, since no starting structure put a second hole into the first one's distortion.", "At a charge of −1, it has 5 S at 2.63 to 2.87 Å, where Bi had 5 S at 2.50 to 2.81 Å. At a charge of 0 the defect has the localised hole. 22% of its orbital is on one Pb, with 41% in all on five S nearby. The Pb's 5 bonds to S, of 2.63 to 2.87 Å, change by between −0.13 and +0.02 Å.", "These further numbers aren't settled. The distortion that traps the hole costs 0.41 eV, so that its light would peak at 0.84 eV.", "O₂ is taken as no richer than at 1000 K and 1 bar, and all else is at 0 K. With the Fermi level less than 0.20 eV below the conduction-band bottom its energy is below zero, so it would form until it had pushed the Fermi level back.", "At a charge of +1, where it isn't stable, the last carriers may be the band's own, which only so small a cell holds near the defect. At a charge of 0 the hole is no deeper than so loose a carrier can come out too deep, so it may not be localised at all. Only the nearest neighbours are listed, so longer bonds may be left out."]}, "run_times": {"this_property": ["Our DFT code, r²SCAN single point, 2 runs (10 atoms): 5 s (50 k-points) and 6 s (196 k-points) on 4 vCPUs.", "Our DFT code, r²SCAN single point with band energies, 7 runs (10 atoms): from 5 s (50 k-points, bands at 7 k-points) to 9 s (50 k-points, bands at 10 k-points) on 4 vCPUs, summing to 52 s.", "Our DFT code, HSE06 single point with band energies (10 atoms, 98 k-points, bands at 2 k-points): 31 s on 16 vCPUs (AMD EPYC).", "Our DFT code, r²SCAN DFPT Γ-point phonons, permittivity and Born charges with their ground state (10 atoms, 128 k-points, 672-point k-mesh for the field's response in a reduced basis): 4.5 min on 16 vCPUs (AMD EPYC).", "Our DFT code, r²SCAN DFPT Γ-point phonons with their ground state (10 atoms, 400 k-points): 4.0 min on 16 vCPUs (AMD EPYC).", "pydefect, finite-size charge corrections, 14 runs: 2 to 5 s each on 4 vCPUs, summing to 49 s.", "Our DFT code, r²SCAN+rVV10 single point, 4 runs (80 atoms, 1 k-point): from 4.1 min to 10 min (both of those: charged cell) on 4 vCPUs (Intel Xeon), summing to 28 min.", "Our DFT code, r²SCAN+rVV10 single point (80 atoms, 1 k-point, spin-polarised): 89 s on 16 vCPUs (Intel Xeon).", "Our DFT code, r²SCAN+rVV10 single point with band energies, 2 runs (10 atoms, 128 k-points): 25 s (bands at 4 k-points) and 41 s (bands at 18 k-points) on 4 vCPUs (Intel Xeon).", "Its runs, timed or not, include those on the perfect crystal, and any on an element, but not those behind its hull of competing phases."]}}